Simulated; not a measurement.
{"formula": "ScIrCuAl", "space_group": "F-43m", "property": "optical response and colour of a metal", "method": {"name": "r²SCAN", "program": "dft", "known_error": "In our tests on 21 metals, its reflectance near 633 nm missed the measured one by 4 percentage points in the median, but by 19 to 28 in copper, TiN and AuAl₂, and in an earlier test by 38 in VN."}, "notes": ["The spectrum is that of independent particles, without local fields or spin–orbit coupling. The free electrons' damping isn't calculated, but taken as 0.1 eV. The transitions between bands are smeared by 0.1 eV, and their lifetimes, which would smooth peaks and dips, are left out.", "A reflectance is a flat surface's at normal incidence, and the colour is that of its mirror reflection in daylight. They and ε are means over polarisations. The film is free-standing and has that mean ε, and the sunlight is AM1.5G. The sphere is far smaller than the wavelength, and a value for a range is a mean over photon energy. The dip is the lowest clear local minimum from 390 to 750 nm, and its place is only rough.", "r²SCAN puts the filled d bands of Cu too high, so any transitions from them begin too low, in a true metal by some tenths of an eV.", "The lowest plasmon is taken as the first energy at which ε₁ rises through zero with an ε₂ under 2, or under 5 if that zero is sharp. The strongest peak of energy loss can lie far higher. Over 8 eV ε₁ often grazes zero, so the plasmon can be many eV wide, and another zero could have counted. Its energy hasn't been tested against measurement."], "values": {"unscreened_plasma_energy_of_free_electrons_eV": 5.6, "lowest_plasmon_eV": 15.78, "interband_onset_eV": null, "reflectance_percent": {"450 nm": 40, "550 nm": 37, "633 nm": 49, "650 nm": 53}, "permittivity_at_633_nm": {"ε1": -2.9, "ε2": 9.7}, "dip_in_reflectance": {"wavelength_nm": 510, "reflectance_percent": 33}, "interband_ε2": {"0.5 eV": 60, "0.75 eV": 37, "1 eV": 22, "1.25 eV": 15, "1.5 eV": 7.0, "2 eV": 8.7, "3 eV": 12, "5 eV": 12}, "plasmonic_quality_−ε1/ε2_at_633_nm": 0.3, "colour_CIELAB": {"L*": 68, "a*": 10, "b*": -2, "C*": 10}, "sunlight_absorbed_by_an_opaque_piece_percent": 43, "daylight_through_a_10_nm_film_percent": 44, "absorption_of_a_small_sphere_in_water_um2_per_um3": {"400 to 700 nm": 18, "700 to 1350 nm": 8.2}, "mean_interband_ε2_from_800_to_2500_nm": 27}, "structure": {"cell": {"a": 6.204}, "sites": [["Sc", "4a", 0, 0, 0], ["Ir", "4c", 0.25, 0.25, 0.25], ["Cu", "4d", 0.75, 0.75, 0.75], ["Al", "4b", 0.5, 0.5, 0.5]], "relaxed_in": "r²SCAN", "starting_structure": "a calculated one from the Open Quantum Materials Database"}, "ground_state": {"method": "r²SCAN", "program": "dft", "energy_above_hull_meV_per_atom": 70, "magnetic_order": "none"}, "notes_on_the_results": {"notes": ["The mean ε₁ first rises through zero at 1.64 eV, but with an ε₂ of 11 that is too damped to count as a plasmon. The lowest zero that is sharp, or has little loss, is the plasmon at 15.78 eV.", "Up to 8 eV, the mean ε₂ of the transitions between bands has local peaks of 62 at 0.5 eV, 15 at 1.8 eV, 14 at 3.3 eV and 14 at 5.4 eV. It is already over 1 at 0.3 eV, the lowest energy that is looked at, so no onset is given. A clear window, in which it stays under 1 just above the plasmon, is looked for only where the plasmon lies under 5 eV.", "Between 0.5 and 5 eV, a small sphere of it in water absorbs with its most prominent peak at 3.76 eV, where its cross-section for each volume is 43 μm² per μm³ and ε is −0.51 + 8.3i. The sphere's plasmon needs ε₁ near −3.5 and a small ε₂."]}, "run_times": {"this_property": ["r²SCAN single point with independent-particle optics (4 atoms, 1,024 k-points, 55 bands, k·p interpolation between the k-points): 27 s on 4 vCPUs (Intel Xeon)."]}}